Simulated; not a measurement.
{"formula": "AgUF6", "space_group": "R-3", "property": "band gap", "method": {"name": "HSE06, without phonons or spin–orbit coupling", "program": "dft", "known_error": "We have no test on such magnets, and in our tests on four magnetic dioxides of actinides HSE06 missed the measured gap by 0.3 eV on average."}, "notes": ["Spin–orbit coupling, which is left out, splits a partly filled f shell, and may change this gap markedly.", "Coordinates of k are in the reciprocal axes of the conventional cell.", "The remaining notes are on the crystal's structure and ground state.", "The ground state's moments on uranium are the spins alone, without the orbital moments that spin–orbit coupling brings. The real moments on uranium, and their order, may be quite different, or they may vanish.", "r²SCAN+U can choose the wrong magnetic order, or give one to a crystal that really has none."], "caution": "The crystal's structure or ground state is in some doubt; see the notes after the results.", "structure": {"cell": {"a": 5.336, "c": 17.185}, "sites": [["Ag", "3a", 0, 0, 0], ["U", "3b", 0, 0, 0.5], ["F", "18f", 0.0126, 0.3559, 0.2383]], "relaxed_in": "r²SCAN+U (U = 1 eV on uranium)", "starting_structure": "a calculated one from the Alexandria database"}, "values": {"band_gap_eV": 3.8, "gap_type": "direct", "valence_top_at": "zone-boundary point k = (0, 0, 1.5)", "conduction_bottom_at": "zone-boundary point k = (0, 0, 1.5)", "least_direct_gap_eV": 3.8, "band_gap_with_spin_orbit_eV": null, "sizes_of_the_largest_moments_within_atomic_spheres_μB": {"U": 0.87}}, "ground_state": {"method": "r²SCAN+U", "program": "dft", "energy_above_hull_meV_per_atom": 9, "band_gap_eV": 2.39, "band_gap_with_spin_orbit_eV": 2.13, "magnetic_order": "ferromagnetic", "kind_of_order_is_decided_in_this_method": false}, "notes_on_the_results": {"notes": ["Both edges belong to the majority spin.", "HSE06 with spin–orbit coupling isn't set up here for magnets. The change that the coupling makes in r²SCAN+U would leave a gap of 3.54 eV, but what it does to this partly filled shell there needn't hold in HSE06.", "The remaining notes are on the crystal's structure and ground state.", "The crystal lies 9 meV per atom above another structure of this formula, one from the Materials Project in space group P4_2/mcm.", "The magnetic order is undecided, since the lowest states are too close to rank with confidence.", "The gap depends on the order: in r²SCAN+U and on the same k-points, another state, with opposed spins and no net moment, has a gap that is 0.08 eV wider."]}, "run_times": {"this_property": ["HSE06 single point, 2 runs (8 atoms, 4×4×4 k-mesh, spin-polarised): 20 to 21 s each on 16 vCPUs (AMD EPYC).", "PBEsol+U single point, 2 runs (8 atoms, 25 k-points, spin-polarised): 3 s each on 4 vCPUs (AMD EPYC).", "PBEsol+U search for the lowest filling of the orbitals (8 atoms, 25 k-points, spin-polarised, light settings): 29 s on 4 vCPUs (AMD EPYC).", "Together these used 13 vCPU-minutes."]}}